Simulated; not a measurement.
{"formula": "CsGaSe2", "space_group": "C2/c", "property": "relaxed structure and formation energy", "method": {"name": "r²SCAN+rVV10", "program": "dft"}, "notes": ["A learned potential took the relaxation's first steps, and DFT finished it. No distortion of lower symmetry was looked for, except any that an order of spins or orbitals brings, so the crystal may be unstable against one.", "The hull is built from a list of measured and predicted phases of these elements, in the same method. Most of those were relaxed by a learned potential and then loosely by DFT, which in a few left the potential's cell as it was.", "A label such as Cs1 counts that element's sites, in the structure's order.", "The formation energy is relative to bcc Cs, α-Ga and trigonal Se.", "The gap in r²SCAN+rVV10 is typically 20 to 30% too narrow, by our tests."], "structure": {"cell": {"a": 11.02, "b": 11.02, "c": 16.82, "beta": 99.47}, "sites": [["Cs", "8f", 0.0378, 0.1875, 0.3992], ["Cs", "8f", 0.2133, 0.438, 0.1033], ["Ga", "8f", 0.1037, 0.1889, 0.6714], ["Ga", "8f", 0.143, 0.4356, 0.8286], ["Se", "4e", 0, 0.4301, 0.25], ["Se", "4e", 0, 0.9453, 0.25], ["Se", "8f", 0.0422, 0.3124, 0.9186], ["Se", "8f", 0.2085, 0.0624, 0.5843], ["Se", "8f", 0.2424, 0.1879, 0.2498]], "relaxed_in": "r²SCAN+rVV10", "before_relaxation": {"source": "a calculated one from the Materials Cloud three-dimensional crystals database, as copied in the data set Massive Atomic Diversity", "space_group": "C2/c", "cell": {"a": 10.995, "b": 10.995, "c": 16.718, "beta": 99.49}, "sites": [["Cs", "8f", 0.0377, 0.1875, 0.3997], ["Cs", "8f", 0.2137, 0.4378, 0.105], ["Ga", "8f", 0.104, 0.1887, 0.6713], ["Ga", "8f", 0.1433, 0.436, 0.8286], ["Se", "4e", 0, 0.4279, 0.25], ["Se", "4e", 0, 0.9473, 0.25], ["Se", "8f", 0.0424, 0.3125, 0.9193], ["Se", "8f", 0.2083, 0.0623, 0.5831], ["Se", "8f", 0.2403, 0.1877, 0.2499]]}}, "values": {"formation_energy_eV_per_atom": -1.182, "energy_above_hull_meV_per_atom": 0, "cohesive_energy_eV_per_atom": 3.49, "band_gap_eV": 2.43, "gap_is_direct": true, "least_direct_gap_eV": 2.43, "density_g_per_cm3": 4.75, "volume_Å3_per_atom": 31.48, "magnetic_order": "none", "dimensions_of_bonding": 3, "is_polar": false, "nearest_neighbours_Å": {"Ga–Se": 2.39, "Cs–Se": 3.6}, "neighbours": {"Cs1": "8 Se at 3.60 to 3.91 Å and 2 Cs at 3.89 and 3.90 Å", "Cs2": "8 Se at 3.63 to 3.92 Å and 2 Cs at 3.89 and 3.90 Å", "Ga1 and Ga2": "4 Se at 2.39 to 2.45 Å [GaSe₄ tetrahedron, angles 106 to 114°]", "Se1, Se2, Se3, Se4 and Se5": "2 Ga at 2.39 to 2.45 Å (104 to 108° apart) and 4 Cs at 3.60 to 3.92 Å"}, "shortest_distances_of_other_pairs_Å": {"Ga–Ga": 3.77}, "lowest_mixture_of_other_formulas": [{"formula": "Cs5Ga3Se7", "space_group": "C2/m", "share_of_atoms": 0.625, "formation_energy_eV_per_atom": -1.236, "structure_is_from": "the Materials Project"}, {"formula": "CsGa3Se5", "space_group": "P2_1/c", "share_of_atoms": 0.375, "formation_energy_eV_per_atom": -0.924, "structure_is_by_analogy": true}], "energy_above_that_mixture_meV_per_atom": -63}, "notes_on_the_results": {"notes": ["Through its 4 Se, each Ga shares corners with 4 Ga (Ga–Se–Ga 104 to 108°). That count leaves out Cs.", "Another structure of this formula, one built by analogy with a form of CsGaS₂, in space group C2/c too but with its atoms arranged differently, lies 24 meV per atom above the crystal.", "The relaxed crystal is itself among the listed phases, one from Alexandria.", "No moments survive from a start with parallel spins.", "The band gap is direct, at Γ."], "on_the_method": {"known_error": "On compounds with a large volume per atom in our tests, it missed measured formation enthalpies by 0.06 eV per atom and volumes by 1.7% on average. Its competing phases and elements may have used any of our builds. Put on one zero, their energies agreed within 0.13 meV per atom in nine of ten, but about one magnetic run in fifty ended in another state."}}, "run_times": {"relaxation_and_ground_state": ["The learned potential PET-MAD, first guess at the structure, which DFT may not use (32 atoms): 15 s on 4 vCPUs (AMD EPYC).", "r²SCAN+rVV10 single point, 2 runs (32 atoms): 20 s (12 k-points, spin-polarised) and 24 s (48 k-points) on 16 vCPUs (AMD EPYC).", "r²SCAN+rVV10 relaxation (32 atoms, 12 k-points, 5 steps): 22 s on 16 vCPUs (AMD EPYC).", "r²SCAN+rVV10 single point with band energies, 2 runs (32 atoms, 12 k-points): 17 s (bands at 11 k-points) and 32 s (bands at 41 k-points) on 16 vCPUs (AMD EPYC).", "Together these used 32 vCPU-minutes."]}}